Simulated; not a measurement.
{"formula": "Sc2S3", "space_group": "Fddd", "property": "point defect", "of": {"defect": "O on S's site", "site": ["S", "16e", 0.3654, 0.125, 0.125]}, "method": {"name": "r²SCAN supercell at one k-point, searched from several starting structures in PBEsol, corrected for its size, and set against HSE06's band edges", "program": "VASP 6.6.1, with our DFT code for the band edges and the permittivity, and pydefect 0.10.1 for the correction", "known_error": "This sort of defect wasn't checked systematically, but donors' levels deeper than 0.1 eV were 0.4 eV from measured ones on average, and anion vacancies' 0.6 eV; formation energies were 0.5 eV off for Schottky and Frenkel pairs, nearly all in halides, and a like calculation of neutral oxygen vacancies was 0.8 eV off."}, "notes": ["O₂ is taken as no richer than at 1000 K and 1 bar, and all else is at 0 K.", "An electron that might trap itself beside it wasn't sought. Only the nearest neighbours are listed, so longer bonds may be left out.", "The remaining notes are on the crystal's structure and ground state.", "The gap in r²SCAN is typically 20 to 30% too narrow, by our tests."], "values": {"host_band_gap_eV": 1.99, "stable_charges": [0], "transition_levels": [], "formation_energy_with_fermi_level_at_valence_band_top_eV": {"+2": 1.75, "0": 0.89}, "formation_energy_with_fermi_level_in_mid_gap_eV": 0.89, "growth_for_these_energies": {"favours_the_defect": "most", "chemical_potentials_from_elements_at_0_K_eV": {"O": -2.85, "S": 0.0}, "in_equilibrium_with": ["solid Sc₂O₂S from the Materials Project"]}}, "structure": {"origin_choice": 2, "cell": {"a": 7.414, "b": 10.418, "c": 22.121}, "sites": [["Sc", "16g", 0.125, 0.125, 0.0414], ["Sc", "16g", 0.125, 0.125, 0.3775], ["S", "16e", 0.3654, 0.125, 0.125], ["S", "32h", 0.1166, 0.3702, 0.2056]], "relaxed_in": "r²SCAN", "starting_structure": "a calculated one from the Materials Project"}, "ground_state": {"method": "r²SCAN", "program": "our DFT code", "energy_above_hull_meV_per_atom": 0, "magnetic_order": "none"}, "notes_on_the_results": {"notes": ["Charges from +2 to −2 were calculated, in a supercell of 60 atoms whose images lie 10.4 Å apart. There, at one mean-value k-point, away from Γ, VASP relaxed 16 defect structures with PBEsol, and then, with r²SCAN, the best at each charge that the defect held. A relaxation stops, often at its first step in the second functional, once it is predicted to gain under 4 meV more in the first or 8 meV in the second, and that gain is counted. One that runs out of steps may have up to 50 meV left. The size correction (after Kumagai and Oba) uses a static permittivity of 19 to 20 by axis. Of two sites it is on the one that is lowest at a charge of 0, by 0.19 eV in PBEsol. Its other charges were started only there, and on another site its levels may differ.", "Aligned by the mean electrostatic potential, HSE06's valence-band top lies 0.31 eV below r²SCAN's, and its conduction-band bottom 0.30 eV above r²SCAN's, whose gap is 1.39 eV with the supercell's settings. Unless it is said below, a deep level stays put while those edges move, so its depth changes by that edge's shift.", "The defect is neutral at every Fermi level, with no level in the gap. No positive state was found to be stable in the gap (though the crossing (+2/0) lies only 0.43 eV inside the valence band).", "At a charge of 0, it has 3 Sc at 2.05 Å, where S had 4 Sc at 2.57 to 2.61 Å (of which 1 Sc is now 3.39 Å away), and lies 0.7 Å off the site."]}, "run_times": {"this_property": ["Our DFT code, r²SCAN single point (20 atoms, 24 k-points): 10 s on 4 vCPUs (AMD EPYC).", "Our DFT code, HSE06 single point (20 atoms, 48 k-points): 1.7 min on 32 vCPUs (AMD EPYC).", "Our DFT code, r²SCAN single point with band energies (20 atoms, 63 k-points, bands at 4 k-points): 13 s on 4 vCPUs (AMD EPYC).", "Our DFT code, r²SCAN DFPT Γ-point phonons, permittivity and Born charges with their ground state (20 atoms, 48 k-points, further k-points of its own for the field's response): 70 s on 16 vCPUs (AMD EPYC).", "pydefect, finite-size charge corrections, 17 runs: 2 to 4 s each on 4 vCPUs (AMD EPYC), summing to 41 s.", "Its runs, timed or not, include those on the perfect crystal, and any on an element, but not those behind its hull of competing phases."]}}